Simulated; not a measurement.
{"title": "Mo dissolved in Ta₂C", "series": ["Guests in Ta₂C, between the sites", "Guests in Ta₂C, on the Ta site", "Mo in conducting carbides, between the sites", "Mo in conducting carbides, on a metal's site"], "method": "Plane-wave PAW DFT in our DFT code, in a neutral periodic cell of the ideal crystal, of fixed size, at 0 K, with no zero-point energy or spin–orbit coupling. The learned potential PET-OMat-S 1.0 proposed starting structures, and gives none of the values. r²SCAN relaxed them with quicker settings: a 2×2×2 k-mesh, a smearing of 0.2 eV, coarser grids, larger cores for a host's late metals, and plane waves that fade out around 390 eV. r²SCAN's energies are single points at those structures, on a 6×6×6 mesh (interpolated from a coarser one) with that cutoff at 450 eV and a search for lower electronic and magnetic states, and are extrapolated from a smearing of 0.1 eV to none. PBEsol, RPBE and optB86b-vdW gave single points on the coarse mesh, with spin only where r²SCAN has moments and with those structures stretched to each one's own lattice, and take r²SCAN's correction for the mesh. Tantalum has 13 valence electrons.", "definitions": "A solution energy is that of putting one guest atom in the crystal, and is positive where that costs energy. The guest comes from body-centred cubic Mo. A removed host atom goes to a reservoir at either of two limits. Each is where the host meets that pure element (body-centred cubic Ta; diamond) or, if that comes first, where the other element's vacancies cost nothing. Each method has its own limits, which are named as in r²SCAN. These are outer bounds, which ignore antisites, the host's other compounds and any that the guest would form. A relaxation volume is by how much the defect would swell the crystal at a fixed shape (which the bulk modulus also assumes), from the cell's pressure. The strain energy is roughly what that swelling would take off the solution energy, and hasn't been taken off. A route's highest saddle includes the making of any vacancy, and so is its activation energy in equilibrium, along its easiest direction. Routes and sites that aren't listed aren't compared, and may be lower.", "known_errors": "These solution energies haven't been checked against measurements. Interstitials' barriers in compounds haven't been checked against measurements. In compounds, activation energies were on average 51% off the measured ones, and 9 of 10 were too high. That misses our mark for the values. In tests, a final mesh 1.6 times as dense moved 9 solution energies by 0.03 eV on average (0.9% of their size, and 0.06 eV at most). Cells of twice the size moved 15 solution energies by 0.05 eV on average (1.4% of their size, and 0.19 eV at most). VASP in our DFT code's place moved 9 solution energies by 0.01 eV on average (0.3% of their size, and 0.03 eV at most).", "host": {"name": "Ta₂C", "structure": "anti-CdI₂ type", "space_group": "P-3m1 (164)", "r²SCAN lattice constants, Å": [3.11, 3.11, 4.942], "r²SCAN bulk modulus, GPa": 270, "supercell": "108 sites, at least 11.85 Å from their images", "formation energy, eV per atom": {"r²SCAN": -0.73, "PBEsol": -0.67, "RPBE": -0.66, "optB86b-vdW": -0.66}, "r²SCAN mean Bader charges, e": {"Ta": 1.0, "C": -2.01}, "r²SCAN chemical potentials, in eV from the pure elements'": {"Ta-rich": {"Ta": 0.0, "C": -2.19}, "C-rich": {"Ta": -1.1, "C": 0.0}}}, "sites": {"on the Ta site": {"solution energy, eV": {"against pure Ta": {"r²SCAN": 0.96, "PBEsol": 0.74, "RPBE": 0.79, "optB86b-vdW": 0.78}, "Ta-rich": {"r²SCAN": 0.96, "PBEsol": 0.74, "RPBE": 0.79, "optB86b-vdW": 0.78}, "C-rich": {"r²SCAN": -0.14, "PBEsol": -0.26, "RPBE": -0.2, "optB86b-vdW": -0.21}}, "agreement": "r²SCAN, PBEsol, RPBE and optB86b-vdW put its value against pure Ta from 0.74 to 0.96 eV, a spread of 23% of r²SCAN's value.", "in r²SCAN": {"guest's nearest atoms' distances, Å": {"C": [2.16, 2.16, 2.16]}, "guest's Bader charge, e": 0.47, "guest's Bader volume, Å³": 16.0, "guest's moment, μB": 0.0, "relaxation volume, Å³": -1.9, "those distances in the perfect crystal, Å": {"C": [2.19, 2.19, 2.19]}, "guest's distance from the site, Å": 0.05, "largest move of a host atom, Å": 0.01, "strain energy of the fixed cell, eV": 0.0, "atoms around the guest (x y z from it, Å)": "C 1.56 -0.90 1.20; C -1.56 -0.90 1.20; C 0.00 1.80 1.20; Ta 0.00 -1.79 2.44; Ta 1.55 0.90 2.45; Ta -1.55 0.90 2.45; Ta 1.55 0.90 -2.48; Ta 0.00 -1.79 -2.48; Ta -1.55 0.90 -2.48; Ta 1.55 -2.68 -0.05; Ta 3.10 0.00 -0.05; Ta -1.55 -2.68 -0.05; Ta 1.55 2.69 -0.05; Ta -3.10 0.00 -0.05; Ta -1.55 2.69 -0.05"}}, "added, as an interstitial": {"solution energy, eV": {"r²SCAN": 7.65, "PBEsol": 7.24, "RPBE": 7.18, "optB86b-vdW": 7.2}, "agreement": "r²SCAN, PBEsol, RPBE and optB86b-vdW put it from 7.18 to 7.65 eV, a spread of 6% of r²SCAN's value.", "in r²SCAN": {"form": "The guest lies off the sites, 2.17 Å from the nearest.", "guest's nearest atoms' distances, Å": {"C": [2.41, 2.41], "Ta": [2.42, 2.42, 2.42, 2.42, 2.42, 2.42]}, "guest's Bader charge, e": -1.17, "guest's Bader volume, Å³": 17.8, "guest's moment, μB": 0.0, "relaxation volume, Å³": 22.7, "atoms around the guest (x y z from it, Å)": "C 0.00 0.00 2.41; C 0.00 0.00 -2.41; Ta 0.00 2.02 -1.34; Ta -1.75 1.01 1.34; Ta 1.75 1.01 1.34; Ta -1.75 -1.01 -1.34; Ta 1.75 -1.01 -1.34; Ta 0.00 -2.02 1.34", "strain energy of the fixed cell, eV": 0.29}}}, "compared": {"Ta-rich": {"lowest of these sites": {"r²SCAN": "Ta site", "PBEsol": "Ta site", "RPBE": "Ta site", "optB86b-vdW": "Ta site"}, "each route's highest saddle over the guest on its lowest site, eV": {"as an interstitial": {"r²SCAN": 9.45, "PBEsol": 9.31, "RPBE": 9.11, "optB86b-vdW": 9.14}, "by Ta vacancies": {"r²SCAN": 8.53, "PBEsol": 8.95, "RPBE": 8.2, "optB86b-vdW": 8.53}}, "lowest of these routes": {"r²SCAN": "by Ta vacancies", "PBEsol": "by Ta vacancies", "RPBE": "by Ta vacancies", "optB86b-vdW": "by Ta vacancies"}}, "C-rich": {"lowest of these sites": {"r²SCAN": "Ta site", "PBEsol": "Ta site", "RPBE": "Ta site", "optB86b-vdW": "Ta site"}, "each route's highest saddle over the guest on its lowest site, eV": {"as an interstitial": {"r²SCAN": 10.55, "PBEsol": 10.31, "RPBE": 10.1, "optB86b-vdW": 10.13}, "by Ta vacancies": {"r²SCAN": 7.43, "PBEsol": 7.95, "RPBE": 7.21, "optB86b-vdW": 7.54}}, "lowest of these routes": {"r²SCAN": "by Ta vacancies", "PBEsol": "by Ta vacancies", "RPBE": "by Ta vacancies", "optB86b-vdW": "by Ta vacancies"}}}, "run_times": ["r²SCAN relaxation of the perfect supercell, in our DFT code (108 atoms): 64 s on 16 vCPUs (AMD EPYC).", "r²SCAN single points at the full cutoff, on the fine mesh with a search for lower electronic states, and on the coarse mesh, in our DFT code, 5 runs (108 to 109 atoms): 601 to 1,159 s each on 16 vCPUs (AMD EPYC).", "single points in PBEsol, RPBE, optB86b-vdW, in our DFT code, 3 runs (108 to 109 atoms): 95 to 557 s each on 8 vCPUs (AMD EPYC).", "relaxations of a reference crystal or molecule in each functional, in our DFT code, 8 runs (1 to 8 atoms): 5 to 25 s each on 8 vCPUs (AMD EPYC).", "a search for single sites' forms with the learned potential PET-OMat-S 1.0, which only proposes structures (108 atoms): 54 s on 4 vCPUs (AMD EPYC).", "r²SCAN relaxations of one site, in our DFT code (108 atoms): 277 s on 8 vCPUs (AMD EPYC).", "a search for forms and paths with the learned potential PET-OMat-S 1.0, which only proposes structures, 2 runs (109 atoms): 1,130 to 1,435 s each on 8 vCPUs (AMD EPYC).", "a stretch of the search for the lowest path, which is many r²SCAN relaxations and elastic bands, in our DFT code, 6 runs (109 atoms): 1,371 to 3,968 s each on 16 vCPUs (AMD EPYC, Intel Xeon).", "single points in HSE06, in our DFT code (109 atoms): 1,813 s on 32 vCPUs (AMD EPYC)."]}